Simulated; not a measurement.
{"formula": "Ti2FeCoPt2Al2", "space_group": "P-4m2", "property": "magnetic ground state among collinear orders", "method": {"name": "r²SCAN", "program": "dft", "known_error": "On metals of V to Ni other than oxides and halides in our tests, it told rightly whether a magnet has a net moment or is an antiferromagnet in 82 of 96, made strong magnets' net moments 14% too large on average, and gave moments to 13 of 22 that have no magnetic order. Its competing phases and elements may have used any of our builds. Put on one zero, their energies agreed within 0.13 meV per atom in nine of ten, but about one magnetic run in fifty ended in another state."}, "notes": ["The moments are spins alone, and a site's is that within a sphere whose radius is about 0.4 of its atom's shortest bond.", "A label such as Pt1 counts that element's sites, in the structure's order.", "The values with spin–orbit coupling rest on a further run, with no atom moved and the spins started along c. All the others leave it out.", "The polarisation is averaged over about 0.1 eV.", "Moments that are too large can reverse the polarisation's sign, as they do in iron.", "In our tests r²SCAN made most magnetic metals' net moments too large, a few by over half. A weak moment can be several times too large, and even a large one may not be real."], "caution": "Some of these results are doubtful; see the notes after them.", "values": {"magnetic_order": "ferrimagnetic", "kind_of_order_is_decided_in_this_method": true, "net_moment_μB_per_formula_unit": 0.22, "magnetisation_T": 0.022, "site_moments_μB": {"Ti": 0.22, "Fe": -2.06, "Co": 1.66, "Pt1": -0.03, "Pt2": 0.07}, "spin_polarisation_at_fermi_level_percent": 14, "with_spin_orbit": {"sizes_of_spin_moments_μB": {"Ti": 0.22, "Fe": 2.05, "Co": 1.67}, "net_spin_moment_μB_per_formula_unit": 0.24}, "without_it_on_the_same_k_points": {"sizes_of_spin_moments_μB": {"Ti": 0.22, "Fe": 2.04, "Co": 1.67}, "net_spin_moment_μB_per_formula_unit": 0.26}, "list_of_orders": [{"order": "the ground state's order (spins opposed in none of the Fe–Fe pairs at 4.28 Å, none of the Co–Co pairs at 4.28 Å, all of the Co–Fe pairs at 4.29 Å and none of the Fe–Fe pairs at 6.06 Å)", "energy_meV_per_magnetic_atom": -53}, {"order": "spins opposed in all of the Fe–Fe pairs at 4.28 Å, all of the Co–Co pairs at 4.28 Å, half of the Co–Fe pairs at 4.29 Å and none of the Fe–Fe pairs at 6.06 Å", "energy_meV_per_magnetic_atom": -49}, {"order": "spins opposed in all of the Fe–Fe pairs at 4.28 Å, none of the Co–Co pairs at 4.28 Å, half of the Co–Fe pairs at 4.29 Å and 1/3 of the Fe–Fe pairs at 6.06 Å", "energy_meV_per_magnetic_atom": -24}, {"order": "parallel spins", "energy_meV_per_magnetic_atom": 0}]}, "structure": {"cell": {"a": 4.286, "c": 6.075}, "sites": [["Ti", "2g", 0, 0.5, 0.2469], ["Fe", "1a", 0, 0, 0], ["Co", "1c", 0.5, 0.5, 0.5], ["Pt", "1b", 0.5, 0.5, 0], ["Pt", "1d", 0, 0, 0.5], ["Al", "2g", 0, 0.5, 0.7499]], "relaxed_in": "r²SCAN", "starting_structure": "a calculated one from the Open Quantum Materials Database"}, "ground_state": {"method": "r²SCAN", "program": "dft", "energy_above_hull_meV_per_atom": 0}, "notes_on_the_results": {"notes": ["By their coarse meshes of k-points, the list's energies can be several meV off.", "Spins are opposed in all of the Co–Fe pairs at 4.29 Å and in none of the Co–Co pairs at 6.07 Å.", "This is the lowest state found from 15 collinear starts. The list's distances and energies, per Fe or Co atom, are from rougher runs with fewer k-points, on the structure relaxed from parallel spins. With the two compared states relaxed and with the full k-points, this state lies 51 meV per Fe or Co atom below parallel spins. The list leaves out further states, from −13.0 up."]}}